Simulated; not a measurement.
{"formula": "Mg6PtIn2", "space_group": "P-62m", "property": "plasma frequency and Fermi velocity", "method": {"name": "r²SCAN", "program": "The DFT code and BoltzTraP2 26.3.1", "known_error": "In our tests on 28 metals, its plasma frequencies missed the measured ones by 13% in the median and were mostly too high, most of all in the magnets Fe and FeSn, at 1.7 and 2.6 times the measured."}, "notes": ["BoltzTraP2 interpolated the bands from 1512 irreducible k-points. The sums over the Fermi surface are at 300 K, without spin–orbit coupling. The plasma frequency is Drude's, unscreened. All electrons are taken to have one mean free path λ, which isn't calculated. Correlations that make electrons heavier are left out."], "values": {"plasma_frequency_eV": 5.44, "rms_fermi_velocity_1e5_m_per_s": 8.23, "resistivity_times_mean_free_path_1e-16_ohm_m2": 14.8, "lowest_plasma_frequency_eV": 5.34, "highest_plasma_frequency_eV": 5.64, "resistivity_times_mean_free_path_along_best_axis_1e-16_ohm_m2": 14.7, "resistivity_times_mean_free_path_along_worst_axis_1e-16_ohm_m2": 15.0}, "structure": {"cell": {"a": 8.004, "c": 3.426}, "sites": [["Mg", "3f", 0.362, 0, 0], ["Mg", "3g", 0.7454, 0, 0.5], ["Pt", "1a", 0, 0, 0], ["In", "2d", "1/3", "2/3", 0.5]], "relaxed_in": "r²SCAN", "starting_structure": "a calculated one from the Alexandria database"}, "ground_state": {"method": "r²SCAN", "program": "dft", "energy_above_hull_meV_per_atom": 0, "magnetic_order": "none"}, "notes_on_the_results": {"notes": ["The plasma frequency is 5.34 eV in the ab plane and 5.64 along c, with a root mean square of 5.44. On their own k-mesh, these sums have 0.35 states per eV and atom at the Fermi level.", "The resistivity times λ is 14.7 × 10⁻¹⁶ Ω m² in the ab plane and 15.0 along c, with a harmonic mean of 14.8."]}, "run_times": {"this_property": ["r²SCAN single point with band energies, 2 runs (9 atoms, 300 k-points): 19 s (bands at 56 k-points) and 31 s (bands at 100 k-points) on 4 vCPUs (AMD EPYC).", "r²SCAN single point with band energies, 7 runs (9 atoms, 300 k-points): from 12 s (bands at 266 k-points) to 44 s (bands at 1,512 k-points) on 16 vCPUs (AMD EPYC), summing to 2.4 min.", "BoltzTraP2, band interpolation and Boltzmann transport, 5 runs (9 atoms): from 11 s (6 bands, 100 irreducible k-points) to 32 s (6 bands, 1,512 irreducible k-points) on 4 vCPUs (AMD EPYC), summing to 88 s.", "Together these used 47 vCPU-minutes."]}}